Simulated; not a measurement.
{"step": "RuCl2(CO)3* → RuCl(CO)3* + Cl*", "covered_by": "CO*, 8 in the cell, or 7.9 a nm²", "face": "Ru(0001)", "about": "Part of a network of reactions for the thermal atomic layer deposition of Ru on itself. The slab was cut from the crystal at rev-vdW-DF2's lattice (a = 2.711, c = 4.276 Å), and is 6.4 Å thick, with its lowest 50% of atoms held. In rev-vdW-DF2's tests of this slab with Cl, CO and an adatom, a finer k-mesh than the energies' moved an energy of adsorption by up to 0.01 eV (0.5%), a wider cell (where the site was the same) by 0.01 eV (0.6%), and more held layers by 0.07 eV (3.3%), where the percentages are of those energies' mean size.", "method": "Plane-wave PAW DFT in our DFT code. rev-vdW-DF2 made the structures and vibrations, from starts that learned potentials proposed, and r²SCAN+rVV10, optB88-vdW and RPBE are single points on those structures. optB88-vdW is close kin to rev-vdW-DF2, so their agreement shows little. RPBE has no dispersion, so it binds large fragments too weakly, to the slab and to each other. A star marks what is adsorbed. Energies are electronic, with no zero-point energy unless they say so. PET-MAD ran with D3 dispersion. The slab is Ru64, with its lowest 32 atoms held, in a cell of 1.02 nm² by 25 Å, with a dipole correction. Its k-mesh is 2×2 shifted for structures and 3×3 shifted for energies, which are extrapolated from a Gaussian smearing of 0.2 eV. Each energy had a search for lower electronic states. rev-vdW-DF2's also tested for a magnet, and the other methods have spin only where it found one. In a bond or a structure the slab's atoms are marked (s) and the layer's (l), and z is from the slab's highest atom under the layer alone. Atoms count as bonded within 1.22 times the sum of their covalent radii plus 0.1 Å, and hollows of different stacking aren't told apart. Wavenumbers are with the slab held still, so by the reduced mass the stretch of a bond to one of its atoms is too low, by up to about half where that atom is much the lighter. The layer is held still too, so the stretch of a heavy atom's bond to one of its light atoms can be several times too low. The layer's copies are spectators, and whatever the equation names is added to them. Every structure has that same count, which stay whole on the slab but are arranged anew, and its energy is taken against the layer alone, as its own search arranged it, which needn't be the lowest way. What is added can squeeze the spectators into the rest of a small cell, which can cost more than on a wide face at this coverage. Only a metal atom that is added, bare or in a complex, may bond to spectators, and not if one of its ligands is their like. Any other bond to one counts as another species, and so as another step. Whether such a layer would form, or last at a process's temperature, isn't tested here. Each reactant and product is at its lowest found, in a cell of its own with the whole layer. But RuCl2(CO)3* was sought by landing the free molecule, so a lower form may lie behind a barrier. A path may pass through such a form, and the values still count from the given one.", "the_layer_alone_in_rev-vdW-DF2": {"copies_by_their_bonds": {"C to 1 Ru": 8}}, "search": "The learned potential PET-MAD began 18 scans and 40 guesses with the bonds half made, tried tops in 96 further arrangements of the spectators, and refined the lowest. DFT tried 3 of its lowest paths, and a lower one may exist. Moves between sites, of the spectators too, are taken to be faster than the step.", "known_errors": ["Against 15 barriers of small molecules on Ru, Rh, Ir and NiAl, derived from measurements (three are those of functionals that match molecular beams, one of them RPBE), the mean absolute error was 0.41 eV (46% of the mean size) in rev-vdW-DF2, 0.50 (55%) in r²SCAN+rVV10, 0.35 (39%) in optB88-vdW and 0.16 (18%) in RPBE. On average rev-vdW-DF2 put the 7 from the gas 0.56 eV (77%) too low, the 5 splittings on the surface 0.29 eV (31%) too low and the 3 recombinations 0.28 eV (22%) too high. In rev-vdW-DF2, 29 differences between them of over 0.2 eV (0.87 on average) were 58% off, and 86% had the right sign. So rev-vdW-DF2 missed our pass mark (0.2 eV and 25%, with differences under 50% off and 85% right in sign). RPBE met it. Trends between faces are barely tested. No measured case had a halogen, a precursor or a large ligand, or was on Mo or a silicide.", "In all 26 whole reactions that were checked against tabulated enthalpies (of metal halides, carbonyls and RuO₄), all four methods put the way from the gaseous precursor to the film too far uphill, by a mean 1.6 to 1.9 eV a molecule (47% to 57% of the mean size). Their spread doesn't show this error, and how it's shared among the steps is unknown.", "That check is of clean faces. Among spectators only two values were checked, water's binding among O on Ru and CO's barrier to burning among O on Rh (with 0.44 of a layer, against the measured 0.5), and the mean absolute error was 0.18 eV (20% of the mean size) in rev-vdW-DF2, 0.33 (37%) in r²SCAN+rVV10, 0.18 (21%) in optB88-vdW and 0.27 (30%) in RPBE. These are too few for a pass.", "A lower arrangement may exist. A fragment that is no step's reactant has seldom had such a start.", "Of 161 random states and tops on covered faces, a search twice as long from another seed found one lower by over 0.1 eV for 29 (18%), by 1.12 eV at most, and only a higher one for 25. It found one for 1 of the 2 that had none.", "In 14 random cases with no spin in the narrower cells, VASP's r²SCAN+rVV10 gave the saddles' heights over their two ends within 0.008 eV of this program's on average (1.0% of their mean size), and 0.04 eV at worst."], "outcome": "The top is a saddle that was converged on DFT's forces, with a negative curvature along its mode. DFT relaxations from its two sides gave the structures before and after it. Those could stop at 0.05 eV/Å, so either may be a shelf and no true minimum.", "top_above_the_reactants_eV": {"covered": {"rev-vdW-DF2": 0.25, "r²SCAN+rVV10": 0.31, "optB88-vdW": 0.21, "RPBE": 0.24, "range": "0.10 eV, 40% of their mean size (0.10 eV without RPBE)"}, "clean": {"rev-vdW-DF2": 0.03, "r²SCAN+rVV10": 0.02, "optB88-vdW": 0.03, "RPBE": 0.01}}, "top_above_the_free_molecule_eV": {"covered": {"rev-vdW-DF2": -2.42, "r²SCAN+rVV10": -2.9, "optB88-vdW": -2.16, "RPBE": 1.55, "range": "4.45 eV, 197% of their mean size (0.74 eV without RPBE)", "signs": "differ, but only by RPBE's"}, "clean": {"rev-vdW-DF2": -4.81, "r²SCAN+rVV10": -5.35, "optB88-vdW": -4.71, "RPBE": -2.68}}, "rise_of_the_top_from_the_clean_face_eV": {"rev-vdW-DF2": 2.38, "r²SCAN+rVV10": 2.45, "optB88-vdW": 2.56, "RPBE": 4.23, "range": "1.85 eV, 64% of their mean size (0.18 eV without RPBE)", "signs": "agree"}, "entrance": "PET-MAD pressed the molecule through the layer onto the slab and lifted it off in several ways, and DFT relaxed only the highest point of the lowest one or two, with the height of its centre held and springs that keep its bonds from stretching far, which can raise it. A point whose layer then moved by over 0.8 Å is passed over, so the easiest way in may be lower. It lay 5.2 Å from the slab, and at -0.23 eV against the free molecule in rev-vdW-DF2. So no clear barrier over the gas was seen, but the potential may hide one further in.", "rates": {"about": "By transition-state theory, at kT/h over the highest in free energy of the top and the two sides, with no tunnelling, diffusion or count of equivalent paths. Where two fragments meet, a constant is per site, and is to be multiplied by both coverages. The adsorbate's atoms vibrate harmonically on a rigid slab, with imaginary modes and those under 50 cm⁻¹ raised to that, which understates the entropy of what is loosely bound. They leave out the layer's own vibrations and the entropy of its arrangements. The products apart have no energy here, so no rise to them is counted.", "°C": [200, 300, 400], "forward": {"rev-vdW-DF2_zero_point_change_to_the_top_eV": -0.01, "rev-vdW-DF2_prefactor_over_the_top_at_300_°C_per_s": "3.2e+12", "log10_rate_constant_per_s": {"rev-vdW-DF2": [10.0, 10.4, 10.7], "r²SCAN+rVV10": [9.3, 9.9, 10.3], "optB88-vdW": [10.4, 10.8, 11.0], "RPBE": [10.1, 10.5, 10.8], "range": [1.1, 0.9, 0.7], "range_without_RPBE": [1.1, 0.9, 0.7]}}, "from_the_gas": {"about": "Of an ideal gas that is trapped at every collision, and then either leaves or takes this step, on 15 sites a nm². It assumes a free way to where the path begins, which may be a ready hole in the layer, so the real chance may be orders of magnitude lower.", "collisions_per_site_and_s_at_10_Pa": [5000.0, 4600.0, 4200.0], "log10_chance_per_collision_if_the_way_in_is_free": {"rev-vdW-DF2": [0.0, 0.0, 0.0], "r²SCAN+rVV10": [0.0, 0.0, 0.0], "optB88-vdW": [0.0, 0.0, 0.0], "RPBE": [-24.3, -21.3, -19.2], "range": [24.3, 21.3, 19.2], "range_without_RPBE": [0.0, 0.0, 0.0]}}}, "in_rev-vdW-DF2": {"apart": {"RuCl2(CO)3*": "Ru to 3 Ru; C to 3 Ru; O to 1 Ru; Cl to 3 Ru; Cl to 1 Ru"}, "along_the_path": {"before": {"eV_against_the_top_on_the_structures_mesh": -0.23, "parting_Ru1–Cl9_Å": 2.48, "bonded": "Ru to 3 Ru; C to 3 Ru; O to 1 Ru; Cl to 3 Ru; Cl to 1 Ru"}, "top": {"eV_against_the_top_on_the_structures_mesh": 0.0, "parting_Ru1–Cl9_Å": 3.24, "bonded": "Ru to 3 Ru; C to 3 Ru; O to 1 Ru; Cl to 1 Ru (×2)"}, "after": {"eV_against_the_top_on_the_structures_mesh": -0.74, "parting_Ru1–Cl9_Å": 4.4, "bonded": "Ru to 3 Ru; C to 3 Ru; O to 1 Ru; Cl to 1 Ru; Cl to 3 Ru"}}, "at_the_top": {"bonds_to_the_slab_Å": {"Ru1–Ru(s)": [2.67, 2.79, 3.04], "C6–Ru(s)": [2.17, 2.23, 2.42], "O7–Ru(s)": [2.17], "Cl8–Ru(s)": [2.44], "Cl9–Ru(s)": [2.32]}, "own_bonds_Å": {"Ru1–C2": 1.88, "C2–O3": 1.15, "Ru1–C4": 1.9, "C4–O5": 1.15, "Ru1–C6": 1.95, "C6–O7": 1.25, "Ru1–Cl8": 2.55}, "bader_charge_e": -0.84, "bader_charges_e": {"Ru1": 0.68, "C2": 0.99, "O3": -1.05, "C4": 1.01, "O5": -1.06, "C6": 0.46, "O7": -1.05, "Cl8": -0.41, "Cl9": -0.4}, "work_function_eV": {"the_layer_alone": 6.34, "with_it": 6.36}, "wavenumbers_cm-1": "5i 59 67 89 98 118 120 137 151 185 198 225 230 269 289 349 384 396 427 447 467 496 544 568 1436 2010 2053", "to_the_nearest_spectators_Å": ["O7–C(l) 2.78", "C6–C(l) 2.81", "Cl9–C(l) 2.86"], "structure_Å": "Ru1 0.00 0.00 2.23; C2 -0.95 1.17 3.36; O3 -1.47 1.87 4.10; C4 0.30 -0.98 3.84; O5 0.38 -1.55 4.82; C6 -1.39 -1.20 1.58; O7 -2.42 -1.78 1.98; Cl8 1.73 1.87 2.11; Cl9 2.44 -2.13 2.24; Ru(s) -0.16 -2.08 0.02; Ru(s) -1.52 0.26 -0.10; Ru(s) 1.22 0.21 -0.14; Ru(s) -2.89 -2.10 -0.11; Ru(s) 2.52 2.52 -0.10; Ru(s) 2.55 -2.11 -0.08; C(l) -3.91 0.56 1.79; C(l) -0.13 -3.71 1.40; C(l) 4.07 0.18 1.83"}}, "notes": ["In RPBE the reactant lies above the free molecule at this structure, so barriers and rates from that state mean little there."], "doubts": ["Some of these results are doubtful; see the notes after them."], "notes_on_the_results": {"doubts": ["In rev-vdW-DF2 1 of 5 starts of RuCl2(CO)3* on the clean face didn't stay as they were. The lowest of those became RuCl(CO)3* + Cl*, 0.22 eV below the given state, which may be short-lived.", "On PET-MAD 61 of 112 starts of RuCl2(CO)3* on the clean face broke up, so it may split as it lands. Its state is only the lowest that stayed whole."]}, "run_times": ["a search for a fragment's layers with the learned potential PET-MAD (104 atoms): 2,716 s on 16 vCPUs (AMD EPYC).", "anneals by molecular dynamics, and relaxations with a learned potential, and not DFT (80 atoms): 136 s on one shared H100.", "relaxations with a learned potential, and not DFT (80 atoms): 2 s on one shared H100.", "rev-vdW-DF2 relaxation of a slab in our DFT code, 4 runs (80 atoms): 74 to 128 s each on 16 vCPUs (AMD EPYC).", "rev-vdW-DF2 single point on a slab in our DFT code, with a search for lower electronic states, 4 runs (80 to 89 atoms): 51 to 370 s each on 16 vCPUs (AMD EPYC, Intel Xeon).", "a search for a fragment's poses with the learned potential PET-MAD (73 atoms): 841 s on 16 vCPUs (AMD EPYC).", "a search for a step's saddles with the learned potential PET-MAD, 2 runs (73 to 89 atoms): 535 to 3,021 s each on 16 vCPUs (AMD EPYC, Intel Xeon).", "a search for a fragment's poses among spectators with the learned potential PET-MAD (89 atoms): 869 s on 16 vCPUs (AMD EPYC).", "rev-vdW-DF2 search for a saddle and its ends in our DFT code, with the learned potential PET-MAD choosing the steps (89 atoms): 1,250 s on 16 vCPUs (AMD EPYC).", "r²SCAN+rVV10 single point on a slab in our DFT code, with a search for lower electronic states, 2 runs (80 to 89 atoms): 245 to 430 s each on 16 vCPUs (AMD EPYC, Intel Xeon).", "optB88-vdW single point on a slab in our DFT code, with a search for lower electronic states, 2 runs (80 to 89 atoms): 61 to 86 s each on 16 vCPUs (AMD EPYC, Intel Xeon).", "RPBE single point on a slab in our DFT code, with a search for lower electronic states, 2 runs (80 to 89 atoms): 41 to 66 s each on 16 vCPUs (AMD EPYC).", "rev-vdW-DF2 force constants of an adsorbate by finite differences in our DFT code, 2 runs (89 atoms): 490 to 617 s each on 16 vCPUs (AMD EPYC)."]}